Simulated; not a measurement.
{"formula": "Li2MgSiS4", "space_group": "Pmn2_1", "property": "refractive index and optical absorption", "method": {"name": "r²SCAN by independent particles, moved to HSE06's gap, without excitons, local fields, phonons or spin–orbit coupling", "program": "dft", "known_error": "In our tests on 54 crystals with direct gaps over 1.2 eV, it missed the refractive index measured below the gap by 3% on average, while Abbe numbers were about a quarter too high, and absorption near the edge was often only half the measured."}, "notes": ["Coordinates of k are in the reciprocal axes of the conventional cell.", "The remaining notes are on the crystal's structure and ground state.", "The gap in r²SCAN is typically 20 to 30% too narrow, by our tests."], "structure": {"cell": {"a": 7.566, "b": 6.814, "c": 6.253}, "sites": [["Li", "4b", 0.245, 0.1692, 0], ["Mg", "2a", 0, 0.3551, 0.4972], ["Si", "2a", 0, 0.6728, 0.0024], ["S", "2a", 0, 0.3771, 0.8924], ["S", "2a", 0, 0.6827, 0.3428], ["S", "4b", 0.2285, 0.825, 0.8887]], "relaxed_in": "r²SCAN", "starting_structure": "a calculated one from the Alexandria database"}, "values": {"refractive_index_at_long_wavelengths": 2.01, "electronic_permittivity": 4.03, "refractive_index_at_589_nm": 2.06, "refractive_index_at_589_nm_by_polarisation": {"along a": 2.06, "along b": 2.05, "along c": 2.07}, "birefringence_at_long_wavelengths": 0.013, "birefringence_at_589_nm": 0.016, "abbe_number": 27, "onset_of_direct_absorption_at_1_per_μm_eV": 4.92, "onset_above_band_gap_eV": 0.43, "onset_of_direct_absorption_at_10_per_μm_eV": 5.54, "direct_absorption_at_589_nm_per_μm": 0, "efficiency_of_an_ideal_solar_cell_0.5_μm_thick_by_direct_absorption_percent": 0.0}, "ground_state": {"method": "r²SCAN", "program": "dft", "energy_above_hull_meV_per_atom": 0, "magnetic_order": "none"}, "notes_on_the_results": {"notes": ["Every transition is moved up by 0.68 eV, which makes the least direct gap 4.50 eV, as in HSE06. That is also its band gap, to within 0.02 eV.", "The transition across r²SCAN's least direct gap, at the zone-boundary point k = (0, 0.5, 0), is forbidden or nearly so: its Kane energy 2|p|²/m is under 0.01 eV. The first transition at that point whose mean Kane energy is 1 eV or more lies 1.38 eV higher.", "Direct absorption that is under 1 per μm, but can still matter in a thick piece, begins at the least direct gap of 4.50 eV.", "Some polarisation reaches 1 per μm at 4.82 eV, and at 5.05 eV all of them do, a spread of 0.22 eV. By axis, it is first reached at 4.82 eV along a, 5.02 eV along b and 5.05 eV along c.", "Up to 11 eV, the mean ε₂, smoothed by 0.1 eV, has peaks of 7.3 at 7.1 eV and 8.5 at 8.8 eV.", "The onsets share the error of HSE06's gap. In our tests on crystals other than halides to which it gave 4 to 6 eV, HSE06 missed 14 measured band gaps by 0.4 eV on average, nearly always too narrow, and 28 edges of absorption by as much, either way."]}, "run_times": {"this_property": ["HSE06 single point with band energies (16 atoms, 3×3×3 k-mesh, bands at 9 k-points): 30 s on 16 vCPUs (AMD EPYC).", "r²SCAN single point with independent-particle optics (16 atoms, 54 k-points, 107 bands, k·p interpolation between the k-points): 71 s on 4 vCPUs (Intel Xeon).", "r²SCAN single point with independent-particle optics (16 atoms, 54 k-points, 1 k-point for the optics, 33 empty bands): 26 s on 4 vCPUs (Intel Xeon).", "Together these used 14 vCPU-minutes."]}}